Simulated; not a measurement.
{"formula": "Na2Hg3S4", "space_group": "Pbca", "property": "effective masses", "method": {"name": "r²SCAN without spin–orbit coupling or phonons, as the bare bands' conductivity masses, averaged over each edge's carriers at 300 K", "program": "The DFT code and BoltzTraP2 26.3.1", "known_error": "In our tests against HSE06 with spin–orbit coupling, r²SCAN's mean masses were 8% off for the electrons of 12 semiconductors and 13% off for the holes of nine, which were mostly too light."}, "notes": ["A carrier's mass is the harmonic mean over directions.", "The distance to the next band is the least at one k-point, among the states within 0.1 eV of the edge.", "Coordinates of k are in the reciprocal axes of the conventional cell.", "The remaining notes are on the crystal's structure and ground state.", "The gap in r²SCAN is typically 20 to 30% too narrow, by our tests."], "structure": {"cell": {"a": 7.444, "b": 14.014, "c": 8.293}, "sites": [["Na", "8c", 0.0664, 0.108, 0.3813], ["Hg", "4a", 0, 0, 0], ["Hg", "8c", 0.2325, 0.6917, 0.7273], ["S", "8c", 0.0104, 0.7317, 0.3984], ["S", "8c", 0.2372, 0.0154, 0.6554]], "relaxed_in": "r²SCAN", "starting_structure": "a calculated one from the Materials Project"}, "values": {"electron_mass_mₑ": 0.48, "electron_masses_by_direction_mₑ": {"along a": 0.33, "along b": 0.54, "along c": 0.75}, "electron_density_of_states_mass_mₑ": 0.51, "effective_density_of_conduction_states_at_300_K_per_cm3": 9.1e+18, "conduction_bottom_at": "Γ", "distance_to_the_next_conduction_band_eV": 0.43, "hole_mass_mₑ": 1.4, "hole_masses_by_direction_mₑ": {"along b": 0.74, "along a": 1.3, "along c": 30}, "hole_density_of_states_mass_mₑ": 3.4, "effective_density_of_valence_states_at_300_K_per_cm3": 1.6e+20, "valence_top_at": "near k = (0, 0, 0.33)", "distance_to_the_next_valence_band_eV": 0.0}, "ground_state": {"method": "r²SCAN", "program": "dft", "energy_above_hull_meV_per_atom": 0, "magnetic_order": "none"}, "run_times": {"this_property": ["r²SCAN single point with band energies, 6 runs (36 atoms, 18 k-points): from 28 s (bands at 22 k-points) to 2.2 min (bands at 320 k-points) on 16 vCPUs (AMD EPYC), summing to 10 min.", "r²SCAN single point with band energies (36 atoms, 18 k-points, bands at 1 k-point): 32 s on 4 vCPUs (AMD EPYC).", "BoltzTraP2, band interpolation and Boltzmann transport (36 atoms, 10 bands, 584 irreducible k-points): 6 s on 4 vCPUs (Intel Xeon).", "Together these used 2.7 vCPU-hours."]}}